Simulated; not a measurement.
{"formula": "Lu2WO6", "space_group": "P2_12_12_1", "property": "point defect", "of": {"defect": "Nb on W's site"}, "method": {"name": "r²SCAN supercell at one k-point, searched from several starting structures in PBEsol, relaxed in VASP, given its energies by single points in our DFT code, corrected for its size, and set against HSE06's band edges", "program": "VASP 6.6.1 for the supercells' structures, with our DFT code for their energies, our DFT code for the band edges and the permittivity, and pydefect 0.10.1 for the correction", "known_error": "Twenty-four acceptors' levels were 0.26 eV from measured ones on average, and mostly too deep; formation energies were 0.5 eV off for Schottky and Frenkel pairs, nearly all in halides, and a like calculation of neutral oxygen vacancies was 0.8 eV off. All those tests but the oxygen vacancies' had VASP's energies for the supercells, and not our DFT code's. The cells weren't relaxed again in our DFT code, which would usually change the energies only slightly. A capture's relaxation and emission peak are more sensitive to that."}, "notes": ["Charges from +3 to −1 were calculated, in a supercell of 72 atoms whose images lie 10.3 Å apart. There, at one mean-value k-point, away from Γ, VASP relaxed 14 defect structures with PBEsol, and then, with r²SCAN, the best at each charge that the defect held. A relaxation stops, often at its first step in the second functional, once it is predicted to gain under 4 meV more in the first or 8 meV in the second, and that gain is counted. One that runs out of steps may have up to 50 meV left. The size correction (after Kumagai and Oba) uses a static permittivity of 17.1 to 19.3 by axis.", "Where Nb has a partly filled d or f shell, its levels are less sure, since r²SCAN misplaces such a shell.", "The remaining notes are on the crystal's structure and ground state.", "In a wide-gap oxide of Ti, V, Nb, Ta, Mo or W, the gap in r²SCAN is typically 0 to 15% below the measured edge of absorption, by our tests.", "With spin–orbit coupling a gap in r²SCAN is usually too narrow, so it needn't be nearer the real one than the gap without."], "caution": "Some of these results are doubtful; see the notes after them.", "structure": {"cell": {"a": 5.135, "b": 8.94, "c": 9.753}, "sites": [["Lu", "4a", 0.0147, 0.1038, 0.4674], ["Lu", "4a", 0.04, 0.2194, 0.8736], ["W", "4a", 0.0376, 0.4948, 0.3448], ["O", "4a", 0.09, 0.8421, 0.032], ["O", "4a", 0.1778, 0.6381, 0.8182], ["O", "4a", 0.1776, 0.9543, 0.302], ["O", "4a", 0.1975, 0.6412, 0.2345], ["O", "4a", 0.2345, 0.1155, 0.0699], ["O", "4a", 0.2468, 0.5896, 0.4955]], "relaxed_in": "r²SCAN", "starting_structure": "a calculated one from the Alexandria database"}, "values": {"host_band_gap_eV": 4.97, "stable_charges": null, "transition_levels": [{"charges": "+2/+1", "above_valence_band_eV": null, "below_conduction_band_eV": null}, {"charges": "+1/0", "above_valence_band_eV": null, "below_conduction_band_eV": null}, {"charges": "0/-1", "above_valence_band_eV": 1.25, "below_conduction_band_eV": 3.71}], "formation_energy_with_fermi_level_at_valence_band_top_eV": {"+2": null, "+1": null, "0": 1.99, "-1": 3.24}, "formation_energy_with_fermi_level_in_mid_gap_eV": 0.76, "growth_for_these_energies": {"favours_the_defect": "most", "chemical_potentials_from_elements_at_0_K_eV": {"Nb": -8.05, "W": -6.52}, "in_equilibrium_with": ["O₂ gas at 1000 K and 1 bar", "solid Lu₆WO₁₂ from the Materials Project", "solid LuNbO₄ from the Materials Project"]}, "unpaired_electrons": {"+2": 1, "+1": 0, "0": 1, "-1": 0}, "capture_of_a_carrier": {"charge_before": 0, "captures": "electron", "zero_phonon_line_eV": 3.71, "relaxation_energy_eV": 1.19, "mean_phonon_energy_meV": 48, "huang_rhys_factor": 24.7, "classical_barrier_to_nonradiative_capture_eV": 1.35, "emission_peak_if_radiative_eV": 2.53, "emission_width_at_300_K_eV": 0.66}}, "ground_state": {"method": "r²SCAN", "program": "our DFT code", "energy_above_hull_meV_per_atom": 25, "magnetic_order": "none"}, "notes_on_the_results": {"notes": ["Aligned by the mean electrostatic potential, HSE06's valence-band top lies 0.78 eV below r²SCAN's, and its conduction-band bottom 0.45 eV above r²SCAN's, whose gap is 3.73 eV with the supercell's settings. These values leave out spin–orbit coupling, which narrows the ground state's gap by 0.15 eV. Unless it is said below, a deep level stays put while those edges move, so its depth changes by that edge's shift.", "The formation energies and levels are from single points in our DFT code with r²SCAN, at the same k-point, on the structures that VASP relaxed: the perfect cell's and the defect's at charges of +2, +1, 0 and −1. The elements' energies are our DFT code's too, as the chemical potentials are. The structures, the spins, the orbitals that decide which states count and the relaxation that follows a capture are VASP's. So are r²SCAN's own gap and band edges above, and the energy by which the perfect crystal traps a carrier, which therefore compares only roughly with the energies here. Any other structure's energy is VASP's, plus the two codes' difference at the nearest of those charges.", "At a charge of −1, it has 6 O at 1.91 to 2.09 Å, where W had 6 O at 1.84 to 2.01 Å. At a charge of 0, with one unpaired electron and 82% of the atoms' spin on two O, it has 6 O at 1.91 to 2.09 Å, where W had 6 O at 1.84 to 2.01 Å. At a charge of +2, with one unpaired electron and 44% of the atoms' spin on two O, it has 6 O at 1.86 to 2.14 Å, where W had 6 O at 1.84 to 2.01 Å, and lies 0.4 Å off the site, and one O atom has moved 1.0 Å off its site, and two O have formed a bond of 1.46 Å.", "At a charge of 0 the defect can capture an electron from the conduction-band bottom, which frees 3.71 eV. The atoms then move, by 3.4 amu^½ Å in mass-weighted distance, and give 1.19 eV to phonons, so the emission peaks at 2.53 eV. Of that relaxation, 0.36 eV is the correction for the cell's size, mostly for the ions' polarisation beyond it. The motion and its forces are only those within the cell. By the forces that set off that motion, the phonons' mean energy is 48 meV, and so the Huang–Rhys factor is 25. That makes the band 0.56 eV wide at half its height in the cold, and 0.66 eV at 300 K. The two states' parabolas cross 1.3 eV up, which is the classical barrier to capture without light. Any error in HSE06's gap passes into these energies. Stiff modes rule the phonons' mean energy, so the Huang–Rhys factor is a lower bound. This isn't the light of a transition within Nb's own d or f shells, which wasn't calculated. The electron is taken from its band's edge, though by this method it first traps itself in this crystal, by 0.68 eV, which would lower the zero-phonon line by as much. In our tests in GaN, this method's emission peaks were 0.15 to 0.9 eV too low.", "The closed shell at a charge of +1 came out unstable beside a stable open one, from whose structure it wasn't started. So a lower form or spin of it may have been missed, and its energy and levels aren't settled.", "These numbers aren't settled, and are only for information. The charges that came out stable are +2, 0 and −1. With the Fermi level at the valence-band top, the formation energy came out at 1.02 eV at a charge of +2 and 1.69 eV at +1. Counted from the valence-band top, the runs put the level (+2/0) at 0.48 eV.", "O₂ is taken as no richer than at 1000 K and 1 bar, and all else is at 0 K. With the Fermi level less than 1.73 eV below the conduction-band bottom its energy is below zero, so it would form until it had pushed the Fermi level back.", "The energy at a charge of +2 and the levels beside it aren't settled, since they turn on whether one of its orbitals shifts with a band edge from r²SCAN to HSE06. Its structure at a charge of +1 isn't described here, and may differ by bonds that are broken or made. Only the nearest neighbours are listed, so longer bonds may be left out. In such a compound of W, HSE06's gap may be too wide as well as too narrow, and the levels' depths err with it. The edges' error also passes into the formation energies of charged states, and of those with a shallow or localised carrier.", "The remaining notes are on the crystal's structure and ground state.", "The crystal lies 25 meV per atom above another structure of this formula, a measured one (COD 7712111) in space group P2/c.", "The ground state's band edges weren't searched for again with spin–orbit coupling, so its gap with that may be too wide."]}, "run_times": {"this_property": ["Our DFT code, r²SCAN single point (36 atoms, 24 k-points): 34 s on 4 vCPUs (AMD EPYC).", "Our DFT code, HSE06 single point with band energies (36 atoms, 18 k-points, bands at 3 k-points): 5.7 min on 16 vCPUs (AMD EPYC).", "Our DFT code, r²SCAN single point with band energies (36 atoms, 54 k-points, bands at 4 k-points): 16 s on 16 vCPUs (AMD EPYC).", "Our DFT code, r²SCAN DFPT Γ-point phonons, permittivity and Born charges with their ground state (36 atoms, 24 k-points, further k-points of its own for the field's response): 3.0 min on 16 vCPUs (AMD EPYC).", "pydefect, finite-size charge corrections, 17 runs: 2 to 3 s each on 4 vCPUs (AMD EPYC), summing to 37 s.", "Our DFT code, r²SCAN single point, 5 runs (72 atoms, 1 k-point): from 16 s to 75 s (spin-polarised, charged cell) on 4 vCPUs (Intel Xeon), summing to 3.8 min.", "Its runs, timed or not, include those on the perfect crystal, and any on an element, but not those behind its hull of competing phases."]}}